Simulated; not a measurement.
{"formula": "Nb6PtSn", "space_group": "Pm-3", "property": "electric field gradients and quadrupole couplings", "method": {"name": "r²SCAN", "program": "dft", "known_error": "In our tests on 74 crystals, none a known magnet or with a U, 83 quadrupole couplings lay typically 10% from the measured ones, but small ones can be far off, and in four salts with nearly degenerate d orbitals Fe's Mössbauer splittings were mostly 1.6 to 3 times too large."}, "notes": ["The gradients are for atoms at rest. Vzz is the tensor's principal value of largest size. A coupling is the size of eQVzz/h, for the isotope's tabulated quadrupole moment Q (Stone, IAEA, INDC(NDS)-0833, 2021).", "Spin–orbit coupling is left out, which can move the gradients at and beside Pt and Sn. In our tests it moved some heavy elements' by next to nothing, and Bi's in Bi₂Se₃ by over half.", "The gradients are those of the magnetic state, whose order, uneven filling of the orbitals or slight distortion can give a site a gradient or an asymmetry that the structure's symmetry forbids. Where it makes a site's atoms differ, the largest is given. An NQR line leaves out the hyperfine field of that order, which would split it."], "caution": "Some of these results are doubtful; see the notes after them.", "structure": {"cell": {"a": 5.235}, "sites": [["Nb", "6f", 0.2436, 0, 0.5], ["Pt", "1a", 0, 0, 0], ["Sn", "1b", 0.5, 0.5, 0.5]], "relaxed_in": "r²SCAN", "starting_structure": "a calculated one from the Open Quantum Materials Database"}, "values": {"sites": {"Nb": {"Vzz_1e21_V_per_m2": -6.34, "asymmetry": 0.9, "Vzz_axis": "along ⟨100⟩", "isotope": "93Nb", "quadrupole_coupling_size_MHz": 49.1, "highest_NQR_line_MHz": 7.62}, "Pt": {"Vzz_1e21_V_per_m2": 0.0}, "Sn": {"Vzz_1e21_V_per_m2": 0.0}}}, "ground_state": {"method": "r²SCAN", "program": "dft", "energy_above_hull_meV_per_atom": 41, "magnetic_order": "ferromagnetic", "kind_of_order_is_decided_in_this_method": false}, "notes_on_the_results": {"notes": ["By Löwdin's projections, Nb's d orbitals hold 4.37 electrons, and dxy + dx²−y² − (dxz + dyz)/2 − dz² is +0.16, with z along the axis of Vzz. These counts move charge from anions to cations, so they compare only between sites with like neighbours, and to about 0.03 electron. A positive imbalance makes Vzz more positive, but uneven p orbitals, which aren't counted, often outweigh it.", "Where the asymmetry is near 1, Vzz's sign and axis say little.", "The remaining notes are on the crystal's structure and ground state.", "The magnetic order is undecided, since the lowest states are too close to rank with confidence. DFT often gives a metal weak moments that the real one lacks, so this one's may not be real."]}, "run_times": {"this_property": ["r²SCAN single point with electric field gradients, 2 runs (8 atoms, spin-polarised): 26 s (1,372 k-points) and 39 s (2,662 k-points) on 16 vCPUs (AMD EPYC).", "r²SCAN single point (8 atoms, 686 k-points, spin-polarised): 40 s on 4 vCPUs (AMD EPYC).", "Together these used 20 vCPU-minutes."]}}